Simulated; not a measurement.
{"material": "amorphous B₄₄Si₃₄C₂₂ at 2.098 g/cm³", "nominal_atomic_percent": {"B": 44.0, "C": 22.0, "Si": 34.0}, "how_its_cells_were_made": "Learned potentials (NEPs) cooled 6 melts of about 100 atoms (starting temperature 3000 to 3200 K) at 6.5 to 110 K/ps, at the stated density. Of several coolings of each, the amorphous one of lowest energy was annealed by the learned potential PET-MAD. The amorphous ones were 1 from NEP89 and 4 from the NEP fitted to PBEsol. VASP, in r²SCAN+rVV10 without spin, then relaxed each glass's atoms at 0 K. Springs hindered gas molecules from forming while it was hot. The density is an input. So fast a quench leaves far more dangling bonds than a real film has, and the composition may really crystallise or unmix.", "caution": "Some of these results are doubtful; see the notes after them.", "remarks": ["Some of these results are doubtful; see the notes after them."], "cell": "Number 4 of 5. One cell's values scatter about the glass's.", "atoms_in_the_cell": {"B": 44, "C": 22, "Si": 34}, "structure": {"method": "A learned potential's quench, last relaxed in r²SCAN+rVV10 by our DFT code.", "cubic_cell_side_angstrom": 11.029, "positions_angstrom": {"B": [[8.56, 0.6, 7.9], [2.65, 5.29, 9.1], [0.92, 3.52, 4.57], [10.06, 0.71, 4.98], [6.96, 2.9, 7.1], [8.72, 9.97, 7.13], [0.99, 4.29, 8.95], [0.98, 7.71, 1.58], [7.17, 10.56, 7.75], [3.72, 4.48, 7.86], [2.14, 0.63, 9.24], [10.49, 1.62, 6.27], [0.65, 10.79, 9.57], [1.96, 4.93, 7.48], [3.89, 2.4, 5.3], [3.12, 2.93, 6.93], [0.1, 3.15, 6.21], [9.67, 0.34, 6.6], [6.29, 3.62, 9.87], [9.17, 10.28, 5.1], [4.09, 2.79, 8.37], [8.69, 5.65, 10.83], [3.8, 4.07, 9.63], [1.65, 3.87, 6.11], [8.47, 5.5, 3.77], [6.7, 1.84, 9.9], [10.94, 9.49, 9.1], [8.44, 1.36, 9.52], [6.16, 10.43, 5.27], [7.2, 2.09, 2.41], [5.83, 2.55, 8.5], [7.82, 8.96, 4.25], [7.07, 1.34, 8.17], [1.27, 3.21, 7.58], [2.73, 7.6, 10.9], [10.14, 7.08, 8.43], [4.33, 0.85, 4.9], [2.42, 1.93, 8.19], [9.94, 8.88, 7.77], [8.3, 4.38, 7.7], [6.73, 4.15, 8.3], [2.11, 4.1, 10.28], [10.97, 2.09, 4.76], [7.55, 9.89, 5.79]], "C": [[4.95, 10.62, 4.5], [3.15, 6.78, 9.58], [3.79, 7.75, 3.72], [5.05, 4.4, 10.61], [5.11, 7.08, 1.17], [1.13, 9.06, 2.47], [10.16, 8.24, 9.42], [0.95, 6.95, 4.73], [9.44, 8.88, 4.25], [7.04, 0.81, 1.92], [7.91, 6.99, 0.04], [9.48, 5.62, 4.82], [7.54, 5.36, 2.64], [3.12, 9.15, 0.02], [3.24, 4.54, 2.31], [4.17, 1.88, 0.76], [9.24, 9.8, 0.97], [6.92, 8.72, 2.93], [6.08, 10.04, 0.12], [10.61, 7.61, 7.01], [10.51, 7.35, 1.44], [2.18, 6.83, 1.12]], "Si": [[1.35, 6.85, 6.65], [4.75, 9.03, 0.97], [3.47, 10.01, 9.35], [2.8, 1.29, 1.93], [5.33, 5.05, 6.83], [9.51, 4.39, 6.25], [7.18, 6.09, 7.63], [4.97, 9.13, 3.28], [6.0, 9.63, 9.26], [5.84, 0.91, 0.42], [0.19, 5.3, 3.95], [10.24, 8.97, 2.48], [6.42, 3.78, 3.04], [9.79, 0.19, 10.71], [6.75, 7.36, 9.53], [7.43, 10.08, 1.52], [2.75, 3.12, 3.65], [10.72, 5.47, 1.68], [5.8, 3.29, 5.35], [8.3, 3.32, 10.16], [4.94, 6.28, 10.47], [0.92, 0.97, 0.23], [2.05, 8.06, 3.77], [3.7, 6.52, 2.31], [2.98, 2.26, 10.32], [2.86, 8.01, 8.23], [2.08, 10.15, 1.26], [6.9, 7.04, 1.78], [1.85, 4.97, 0.99], [8.72, 4.34, 1.33], [4.64, 3.69, 1.31], [9.43, 8.11, 0.1], [9.95, 5.12, 9.04], [10.19, 7.45, 5.22]]}}, "density": {"method": "It's an input.", "g_per_cm3": 2.1}, "pressure": {"method": "The static pressure at that density, in r²SCAN+rVV10 by our DFT code.", "known_error": "It was within 1.5 GPa of VASP's in 19 films. It depends on the quench, and isn't a prediction of a deposited film's stress.", "gpa": -7.5}, "thermal_conductivity": {"method": "Calculated by the harmonic theory of Allen and Feldman, in r²SCAN+rVV10 without spin, by our plane-wave PAW DFT code. That relaxed the cell's atoms again at its volume, to 0.003 eV/Å, and found its force constants by perturbation theory, at 500 eV and the k-point (¼, ¼, ¼). They were interpolated to 4×4×4 wavevectors. The long-ranged forces of the Born charges are left out in this cell, where the filled and empty levels at that k-point, which may be a defect's, lie within 0.5 eV, and the levels there are smeared by 0.05 eV. A mode's diffusivity sums its couplings to the others by the heat flux, and we gave that sum's delta function a Gaussian's standard deviation of 1.6 meV, which is four spacings of the lower half of the modes. The modes have Bose–Einstein statistics, and the structure is frozen at every temperature. Anharmonicity, the long free paths of sound waves, any electrons' heat and a film's interfaces are left out.", "known_error": "It failed its check, and can read far too low. For 17 films of silicon nitride, silicon and carbon at room temperature, it gave a median 0.7 of the measured value, and 0.4 to 1.0 for eight in ten. It told them apart no better than one constant does. Hydrogenated silicon came out at a third of the measured value, and a bulk diamond-like carbon at under a tenth. Three carbon films read 0.8 to 1.5 at room temperature, and 0.4 to 0.9 at 100 K.", "cautions": ["Some of these results are doubtful; see the notes after them."], "at_300_k_w_per_m_k": 0.839, "along_x_y_and_z_at_300_k_w_per_m_k": [0.801, 0.91, 0.806], "by_temperature_w_per_m_k": {"100 K": 0.372, "150 K": 0.561, "200 K": 0.691, "250 K": 0.779, "300 K": 0.839, "400 K": 0.912, "500 K": 0.951, "600 K": 0.975}, "notes_on_the_results": {"cautions": ["In this cell, halving or doubling the Gaussian changes the value at 100 K by 14%."]}}, "notes_on_the_results": {"caution": ["Some or all of this glass's cells have partly unmixed, into domains about as wide as a cell. So the values can depend on the cell's size, and needn't be a uniform glass's."], "remarks": ["1 of the 6 melts ended with crystallites or stacked layers, and is left out.", "The cells that count have small voids, as 2% of their volume lies over 2.5 Å from any atom."]}, "run_times": ["r²SCAN+rVV10 relaxation, perturbation theory and Allen–Feldman sums in our DFT code (100 atoms): 415 s on 16 vCPUs (AMD EPYC)."]}